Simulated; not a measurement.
{"formula": "Bi2Te3", "space_group": "R-3m", "property": "a dopant's or impurity's charge states, levels and formation energy", "of": {"defect": "C on Bi's site"}, "series": ["Guests on Bi's site in Bi2Te3 (R-3m)", "C on Bi's site in different crystals"], "results": {"r²SCAN+rVV10": {"method": {"name": "r²SCAN+rVV10 supercell at one k-point, searched from several starting structures in PBEsol, corrected for its size, and set against HSE06's band edges, with the energies of the states that are stable or nearly so from a larger supercell of 95 atoms at four k-points", "program": "VASP 6.6.1 for the supercells and the alignment of the band edges, and our DFT code for the host's permittivities, gap in HSE06 and competing phases, with our own scripts for the search, the relaxations and the size correction", "known_error": "As it's run here, 23 levels of single acceptors were 0.20 eV from measured ones on average, or 48% of their mean depth, and mostly too deep. It gave no value for 1 more, which may be the harder ones. For impurities of all sorts it missed our pass mark in Ge, since it lacked over a fifth of the levels and it often mistook the change from one guest to another: 29 levels were 24% of the gap off on average, and mostly too high. The tests of the method as it's run here weren't blind: the calculation, and our rules for which values count, were refined after results on those cases had been seen, though nothing was fitted to them. With earlier builds and no larger supercell, a blind test missed our pass mark on 15 acceptors, whose depths were 0.20 eV from measured ones on average (75% of the mean depth), and mostly too large. Formation energies were checked only for 8 interstitial 3d metals in Si, and were 0.43 eV (16%) from measured ones on average, and mostly too low.", "formation_energies": "They are VASP's, all raised by 0.03 eV, which is our DFT code's difference from it on single points at a charge of 0, each with its own elements. That is because VASP's PAW files here are lighter."}, "values": {"host_band_gap_in_HSE06_eV": 0.84, "stable_charges": [0, -1], "transition_levels": [{"charges": "0/-1", "above_valence_band_eV": 0.67, "below_conduction_band_eV": 0.18}], "formation_energy_with_fermi_level_at_valence_band_top_eV": {"+2": 4.46, "+1": 4.16, "0": 4.13, "-1": 4.8}, "formation_energy_with_fermi_level_in_mid_gap_eV": 4.13, "growth_for_these_energies": {"favours_the_defect": "most", "chemical_potentials_from_elements_at_0_K_eV": {"C": 0.0, "Bi": -0.67}, "in_equilibrium_with": ["elemental C", "elemental Te"]}, "unpaired_electrons": {"0": 1, "-1": 0}}, "bader_charges": {"method": "Bader's partition of r²SCAN+rVV10's density in our DFT code, on VASP's structures and spins, in units of e. They are usually much smaller than formal charges.", "by_the_cell's_charge": {"0": {"guest": -0.97, "atom_that_it_replaces": 0.74, "nearest_neighbours": [{"element": "Te", "count": 3, "mean_charge": 0.13, "in_the_perfect_crystal": -0.42}]}, "−1": {"guest": -0.91, "atom_that_it_replaces": 0.74, "nearest_neighbours": [{"element": "Te", "count": 3, "mean_charge": 0.05, "in_the_perfect_crystal": -0.42}]}}}, "second_code": {"method": "Our DFT code repeated the stable states in r²SCAN+rVV10 as single points on VASP's structures and spins, with its own PAW files and its own energies of the elements. It then searched each for a lower electronic state, with the spin free and the atoms held. The structures, the band edges, any change in a larger supercell and any hydrogen-like estimate are taken from the first calculation, so those aren't checked.", "levels_above_valence_band": {"(0/−1)": {"VASP_eV": 0.67, "dft_eV": 0.68, "difference_as_percent_of_the_gap": 1.2}}, "formation_energy_from_the_elements_in_mid_gap": {"VASP_eV": 4.77, "dft_eV": 4.8, "difference_as_percent": 0.6}, "search_by_charge": {"0": "It found no state more than 0.05 eV lower.", "−1": "It found no state more than 0.05 eV lower."}}, "g0w0": {"method": "Our DFT code ran G₀W₀ from r²SCAN, without spin–orbit coupling, on the host's own cell, with a k-mesh of 7×7×3, and on the defect's closed shells, with the supercell's 50 sites and one k-point. A closed shell's quasiparticle gives the level with the atoms held, and our own code corrects that for the cell's size, taking its charge as a point. VASP's energy of the relaxation that follows is added where an electron leaves, and subtracted where one arrives. A level that takes several electrons at once is the mean of its steps. These levels weren't converged in the cell's size or checked against measurements, and a d or f level can depend strongly on the functional from which G₀W₀ starts.", "host's_gap_eV": 0.81, "levels": {"(0/−1)": {"r²SCAN+rVV10's_level_as_percent_of_HSE06's_gap": 79, "G₀W₀'s_level_above_its_valence_band_eV": 0.62, "as_percent_of_its_gap": 76, "steps": [{"from_charge": -1, "to_charge": 0, "change_in_a_larger_supercell_eV": 0.06}]}}}}, "HSE06": {"method": {"name": "HSE06 supercell at one k-point, with the atoms relaxed from where r²SCAN+rVV10 left them after a search in PBEsol, and corrected for its size, with r²SCAN+rVV10's changes of energy in a larger supercell of 95 atoms at four k-points", "program": "Our DFT code, after the semilocal runs in VASP 6.6.1, with our own scripts for the search, the relaxations and the size correction", "known_error": "As it's run here, 22 levels of single acceptors were 0.12 eV from measured ones on average, or 29% of their mean depth. It gave no value for 2 more, which may be the harder ones. For impurities of all sorts it missed our pass mark in Ge, since it lacked over a fifth of the levels and it often mistook the change from one guest to another: 30 levels were 24% of the gap off on average, and mostly too high. The tests of the method as it's run here weren't blind: the calculation, and our rules for which values count, were refined after results on those cases had been seen, though nothing was fitted to them."}, "values": {"host_band_gap_eV": 0.86, "stable_charges": [3, 1, 0, -1], "transition_levels": [{"charges": "+3/+1", "above_valence_band_eV": 0.06, "below_conduction_band_eV": 0.8}, {"charges": "+1/0", "above_valence_band_eV": 0.07, "below_conduction_band_eV": 0.8}, {"charges": "0/-1", "above_valence_band_eV": 0.75, "below_conduction_band_eV": 0.11}]}}, "DD-RSH-CAM": {"method": {"name": "DD-RSH-CAM supercell at one k-point, with the atoms relaxed from where r²SCAN+rVV10 left them after a search in PBEsol, and corrected for its size, with r²SCAN+rVV10's changes of energy in a larger supercell of 95 atoms at four k-points", "program": "Our DFT code, after the semilocal runs in VASP 6.6.1, with our own scripts for the search, the relaxations and the size correction", "known_error": "As it's run here, 20 levels of single acceptors were 0.53 eV from measured ones on average, or 122% of their mean depth, and mostly too deep. We count that as a miss. It gave no value for 4 more, which may be the harder ones. For impurities of all sorts it missed our pass mark in Ge, since it lacked over a fifth of the levels and it often mistook the change from one guest to another: 30 levels were 23% of the gap off on average, and mostly too high. The tests of the method as it's run here weren't blind: the calculation, and our rules for which values count, were refined after results on those cases had been seen, though nothing was fitted to them."}, "values": {"host_band_gap_eV": 0.7, "stable_charges": [0, -1], "transition_levels": [{"charges": "0/-1", "above_valence_band_eV": 0.55, "below_conduction_band_eV": 0.15}]}}}, "formation_energy_from_the_elements_in_mid_gap": {"about": "The guest comes from its element at 0 K, and any atom that it replaces returns to its own, so no compound limits their chemical potentials. The Fermi level is in the middle of HSE06's gap, and each method has its own lowest charge there. The elements have r²SCAN's structures and magnetic orders in each method, but for weak moments and moves worth under 0.05 eV, and any change that r²SCAN found in a larger supercell is added in each. Unless it's noted otherwise, the r²SCAN and rev-vdW-DF2 values are VASP's, shifted by our DFT code's difference from it on single points in r²SCAN. The HSE06 value comes from the same code and supercells as its levels, with no dispersion forces. The rev-vdW-DF2 value comes from single points in VASP on r²SCAN's structures and spins, at each charge within 0.5 eV of the lowest in r²SCAN. HSE06's and rev-vdW-DF2's formation energies haven't been checked against measurements.", "r²SCAN+rVV10": {"program": "VASP, shifted towards our DFT code", "charge": 0, "energy_eV": 4.8}, "HSE06": {"program": "our DFT code", "charge": 0, "energy_eV": 4.83, "by_charge_with_fermi_level_at_valence_band_top_eV": {"+3": 4.64, "+1": 4.76, "0": 4.83, "−1": 5.58}}, "rev-vdW-DF2": {"program": "VASP, shifted towards our DFT code", "charge": 0, "energy_eV": 4.69}, "agreement": {"on_the_sign": "they agree", "spread_eV": 0.14, "spread_as_percent_of_the_mean_size": 3}}, "explaining_quantities": {"about": "These are for the first supercell, and the charges that came out stable, except those whose energy is only an estimate. Each functional relaxes from the last one's structure, and stops once it's predicted to gain under 8 meV more (16 in r²SCAN, after its first step), so distances may be a few hundredths of an Å off its own minimum, or still the last one's. One k-point can split bonds that should be equal, by as much as 6% for a soft centre in a narrow gap, and so a splitting of that size doesn't show a real distortion. A guest's move off its site may be false too. Orbitals are Kohn–Sham ones at the supercell's one k-point, which misses the band edges, and count from that functional's own valence-band top with no correction for the cell's charge, so they aren't transition levels. The nearest atoms needn't all be bonded.", "host_band_edges_on_r²SCAN+rVV10's_structure_with_the_mean_potentials_aligned": {"r²SCAN+rVV10": {"valence_band_top_eV": 0.0, "conduction_band_bottom_eV": 0.66}, "HSE06": {"valence_band_top_eV": -0.18, "conduction_band_bottom_eV": 0.66}}, "host_static_permittivity_in_r²SCAN_principal_values": [23.5, 102.9, 102.9], "r²SCAN+rVV10": {"moments_and_shares": "within VASP's atomic spheres", "nearest_atoms_of_the_replaced_atom_Å": {"Te": [3.05, 3.08, 3.11, 3.26, 3.27, 3.28]}, "by_charge": {"0": {"nearest_atoms_Å": {"Te": [2.11, 2.12, 2.12, 4.17, 4.17, 4.19]}, "guest_off_its_site_Å": 1.27, "largest_move_of_a_host_atom_Å": 0.49, "the_cell's_moment_μB": 1, "moment_on_the_guest_μB": 0.29, "highest_filled_orbital": {"eV": 0.08, "percent_on_the_guest": 16}, "lowest_empty_orbital": {"eV": 0.63, "percent_on_the_guest": 16}}, "-1": {"nearest_atoms_Å": {"Te": [2.18, 2.19, 2.2, 3.82, 3.85, 3.87]}, "guest_off_its_site_Å": 0.86, "largest_move_of_a_host_atom_Å": 0.52, "the_cell's_moment_μB": 0, "highest_filled_orbital": {"eV": 0.17, "percent_on_the_guest": 22}, "lowest_empty_orbital": {"eV": 1.01, "percent_on_the_guest": 4}}}}, "HSE06": {"moments_and_shares": "Hirshfeld's and Voronoi's, in our DFT code", "nearest_atoms_of_the_replaced_atom_Å": {"Te": [3.05, 3.07, 3.09, 3.25, 3.27, 3.27]}, "by_charge": {"+3": {"nearest_atoms_Å": {"Te": [2.07, 2.07, 2.08, 4.03], "Bi": [3.49, 3.49]}, "guest_off_its_site_Å": 1.42, "largest_move_of_a_host_atom_Å": 0.82, "the_cell's_moment_μB": 0, "highest_filled_orbital": {"eV": -0.32, "percent_on_the_guest": 0}, "lowest_empty_orbital": {"eV": 0.83, "percent_on_the_guest": 24}}, "+1": {"nearest_atoms_Å": {"Te": [2.06, 2.06, 2.09, 4.01], "Bi": [3.46, 3.46]}, "guest_off_its_site_Å": 1.44, "largest_move_of_a_host_atom_Å": 0.71, "the_cell's_moment_μB": 0, "highest_filled_orbital": {"eV": -0.22, "percent_on_the_guest": 1}, "lowest_empty_orbital": {"eV": 0.8, "percent_on_the_guest": 25}}, "0": {"nearest_atoms_Å": {"Te": [2.11, 2.11, 2.11, 4.18, 4.18, 4.21]}, "guest_off_its_site_Å": 1.25, "largest_move_of_a_host_atom_Å": 0.49, "the_cell's_moment_μB": 1, "moment_on_the_guest_μB": 0.44, "highest_filled_orbital": {"eV": 0.13, "percent_on_the_guest": 17}, "lowest_empty_orbital": {"eV": 0.95, "percent_on_the_guest": 19}}, "-1": {"nearest_atoms_Å": {"Te": [2.17, 2.18, 2.19, 3.83, 3.85, 3.87]}, "guest_off_its_site_Å": 0.85, "largest_move_of_a_host_atom_Å": 0.53, "the_cell's_moment_μB": 0, "highest_filled_orbital": {"eV": 0.22, "percent_on_the_guest": 24}, "lowest_empty_orbital": {"eV": 1.32, "percent_on_the_guest": 3}}}}, "DD-RSH-CAM": {"moments_and_shares": "Hirshfeld's and Voronoi's, in our DFT code", "nearest_atoms_of_the_replaced_atom_Å": {"Te": [3.05, 3.08, 3.11, 3.26, 3.27, 3.28]}, "by_charge": {"0": {"nearest_atoms_Å": {"Te": [2.11, 2.12, 2.12, 4.18, 4.18, 4.2]}, "guest_off_its_site_Å": 1.25, "largest_move_of_a_host_atom_Å": 0.49, "the_cell's_moment_μB": 1, "moment_on_the_guest_μB": 0.44, "highest_filled_orbital": {"eV": 0.03, "percent_on_the_guest": 15}, "lowest_empty_orbital": {"eV": 0.77, "percent_on_the_guest": 19}}, "-1": {"nearest_atoms_Å": {"Te": [2.18, 2.2, 2.2, 3.82, 3.84, 3.86]}, "guest_off_its_site_Å": 0.84, "largest_move_of_a_host_atom_Å": 0.53, "the_cell's_moment_μB": 0, "highest_filled_orbital": {"eV": 0.09, "percent_on_the_guest": 21}, "lowest_empty_orbital": {"eV": 1.13, "percent_on_the_guest": 3}}}}}, "structure": {"host": {"relaxed_in": "r²SCAN+rVV10", "relaxed_by": "our DFT code", "cell": {"a": 4.395, "c": 31.38}, "sites": [["Bi", "6c", 0, 0, 0.3984], ["Te", "3a", 0, 0, 0], ["Te", "6c", 0, 0, 0.2137]], "starting_structure": "a measured one from the Crystallography Open Database"}, "defect_in_r²SCAN+rVV10": {"supercell_vectors_Å": [[-10.987, 3.806, 0.0], [-2.197, 6.344, -10.46], [-2.197, -8.881, -10.46]], "the_16_nearest_atoms_from_the_guest_by_charge_Å": {"0": [["Te", 0.01, 2.07, 0.42], ["Te", 1.78, -1.07, 0.39], ["Te", -1.8, -1.06, 0.35], ["Te", 0.03, -2.45, -3.37], ["Te", -2.12, 1.25, -3.37], ["Te", 0.02, -2.5, 3.37], ["Te", 2.19, 1.29, -3.35], ["Te", -2.18, 1.34, 3.37], ["Te", 2.24, 1.33, 3.38], ["Bi", 4.31, 0.07, -1.31], ["Bi", -2.22, 3.71, -1.31], ["Bi", -4.32, 0.08, -1.34], ["Bi", -2.07, -3.8, -1.4], ["Bi", 2.24, 3.72, -1.36], ["Bi", 2.16, -3.82, -1.36], ["Bi", 0.03, 0.03, 5.05]], "-1": [["Te", -0.01, 2.0, 0.85], ["Te", 1.75, -1.07, 0.79], ["Te", -1.78, -1.07, 0.72], ["Te", -2.09, 1.23, -2.95], ["Te", 0.05, -2.44, -2.97], ["Te", 2.17, 1.28, -2.94], ["Bi", -2.18, 3.65, -0.89], ["Bi", 2.18, 3.67, -0.92], ["Bi", -4.27, 0.05, -0.92], ["Bi", 4.28, 0.03, -0.9], ["Bi", -2.06, -3.73, -0.97], ["Bi", 2.15, -3.74, -0.92], ["Te", 0.02, -2.49, 3.76], ["Te", -2.17, 1.32, 3.77], ["Te", 2.24, 1.32, 3.8], ["Te", 4.38, 2.5, 0.88]]}}}, "notes": {"on all the methods": ["Charges from +3 to −1 were calculated, in a supercell of 50 atoms whose images lie 11.6 Å apart. There, at one mean-value k-point, away from Γ, VASP relaxed 102 defect structures with PBEsol, and then, with r²SCAN+rVV10, the best at each charge that the defect held. A relaxation stops, often at its first step in the second functional, once it is predicted to gain under 4 meV more in the first or 8 meV in the second (16 after its first step), and that gain is counted. One that runs out of steps may have up to 50 meV left. The size correction (after Kumagai and Oba) uses a static permittivity of 23 to 103 by axis. Of the structures in PBEsol, 52 began from random distortions, at charges of +3, +2, +1, 0 and −1, and eight of these came to no usable end. Where PBEsol left other forms near the best there, the lowest few were relaxed in r²SCAN+rVV10 too. Last, seven in PBEsol began from the best structure of a nearby charge. That stage found no clearly lower state that is counted.", "Only the nearest neighbours are listed, so longer bonds may be left out.", "Every value leaves out spin–orbit coupling, which in r²SCAN+rVV10 narrows the host's gap by 0.60 eV (88%).", "The host was relaxed with its symmetry kept. On a coarser k-mesh that both codes took, VASP's gap with the supercell's PAW files differs from our DFT code's in HSE06 by −0.060 eV (−7.1%), and in DD-RSH-CAM by −0.023 eV (−3.4%). The conduction-band bottom is set by our DFT code's gap, so depths below it from VASP's cells would change by as much against VASP's own.", "DD-RSH-CAM's share of exact exchange comes from the electronic permittivity in r²SCAN, and wasn't made self-consistent. Fitted to the screening in the random-phase approximation on r²SCAN's bands, its inverse range is 1.16 Å⁻¹.", "Spin–orbit coupling closes the host's gap in r²SCAN, or nearly does, and may invert its bands, so that gap's change may understate how far the edges move.", "The search can still miss a lower structure. In 91 settled defects of a random sample, twelve further random starting structures at each charge that they held lowered the least energy at some Fermi level by over 0.1 eV in 11, in r²SCAN's first supercell. The median of those falls was 0.4 eV (17% of the gap), and the largest 1.9 eV. Counting unstable charges too, 27 of 424 states fell by over 0.1 eV. This record's values include no such further random structures.", "To scale any error here, 0.1 eV is 12% of this crystal's gap in HSE06. The tests and other runs of ours that the methods' notes cite mostly used earlier builds of the programs."], "on r²SCAN+rVV10": ["Aligned by the mean electrostatic potential, HSE06's valence-band top lies 0.18 eV below r²SCAN+rVV10's, and its conduction-band bottom level with r²SCAN+rVV10's, whose gap is 0.66 eV with the supercell's settings. Unless it is said below, a deep level stays put while those edges move, so its depth changes by that edge's shift.", "With r²SCAN+rVV10, VASP also relaxed the states that are stable or nearly so in a larger supercell, of 95 atoms whose images lie 15.2 Å apart, and corrected them likewise. That changed their energies by +0.20 eV at +3, −0.03 eV at +2, −0.20 eV at +1, −0.23 eV at 0 and −0.17 eV at −1. In that cell they and the perfect crystal were last relaxed with four k-points in place of one, which by itself changed their energies by up to 0.27 eV, except that a state with a trapped or a widely spread carrier kept one, and takes that change from a state without it. The results include those changes, while the structures and the relaxation that follows a capture are the first cell's. Any other charge takes the change of the nearest one that was repeated. Counting from the valence-band top, the first cell alone gave (+3/0) at 0.12 eV; (0/−1) at 0.60 eV. A still larger cell might move the formation energy by up to as much again, either way.", "No positive state was found to be stable in the gap (though the crossing (+1/0) lies only 0.03 eV inside the valence band).", "At a charge of −1, it has 3 Te at 2.19 Å, where Bi had 6 Te at 3.06 to 3.26 Å (of which 3 Te are now 3.82 to 3.87 Å away), and lies 0.9 Å off the site. At a charge of 0, with one unpaired electron and 48% of the atoms' spin on one C, it has 3 Te at 2.12 Å, where Bi had 6 Te at 3.06 to 3.26 Å (of which 3 Te are now 4.17 to 4.20 Å away), and lies 1.3 Å off the site.", "At a charge of +1 it or the atoms near it can rearrange, but the best such structure that was found misses being stable by 0.03 eV where it comes nearest: it has 3 Te at 2.07 to 2.11 Å, where Bi had 6 Te at 3.06 to 3.26 Å (of which 3 Te are now 4.12 to 4.30 Å away), and lies 1.4 Å off the site, and one Te atom has moved 0.7 Å towards the defect's site.", "At a charge of −1 the defect can capture a hole from the valence-band top, which frees 0.67 eV. The atoms then move, by 3.6 amu^½ Å in mass-weighted distance, and give 0.22 eV to phonons. Of that relaxation, 0.04 eV is the correction for the cell's size, mostly for the ions' polarisation beyond it. The motion and its forces are only those within the cell. By the forces that set off that motion, the phonons' mean energy is 25 meV. Any error in HSE06's gap passes into these energies. In our tests of an earlier version of this method in GaN, emission peaks were 0.15 to 0.9 eV too low, or 4 to 26% of its gap. In r²SCAN+rVV10 a larger supercell with four k-points makes the relaxation energy 50% higher. Neither cell's value is known to be right. This capture's own is the first cell's, so it and the distance, Huang–Rhys factor, barrier and emission that go with it can't be trusted. The zero-phonon line doesn't depend on it.", "These numbers aren't settled, and are only for information. With the Fermi level at the valence-band top, the formation energy came out at 4.21 eV at a charge of +3.", "At a charge of +2, where it isn't stable, the last carriers may be the band's own, which only so small a cell holds near the defect.", "The chemical potentials rest on energies at 0 K in r²SCAN+rVV10, by our DFT code, of the elements, the host and any competing phases, each relaxed within its symmetry and searched for lower magnetic states in small cells. Those phases were picked from lists of known and predicted crystals by earlier calculations and learned potentials' estimates, so one may have been missed. Unmeasured cells that seem to be only the host with a little of the guest weren't counted."], "on HSE06": ["Our DFT code then relaxed the perfect cell and five of the defect's structures in HSE06, on the same lattice but without dispersion forces. The perfect cell's atoms moved by up to 0.03 Å, which gained 0.03 eV, and the defect's structures were given the same moves beforehand. The valence-band top and the gap of 0.86 eV are HSE06's by our DFT code for the crystal's own cell, whose atoms were relaxed likewise, but on a k-mesh and with its symmetry kept. That widened the gap by 0.02 eV.", "At each structure's end our DFT code searched for a lower electronic state, with the net spin free. The atoms were held in that search, so it can miss a state that is lower only once they have moved. For the states that count it found none more than 0.03 eV lower.", "With r²SCAN+rVV10, VASP also relaxed the states that are stable or nearly so in a larger supercell, of 95 atoms whose images lie 15.2 Å apart, and corrected them likewise. That changed their energies by +0.20 eV at +3, −0.03 eV at +2, −0.20 eV at +1, −0.23 eV at 0 and −0.17 eV at −1. In that cell they and the perfect crystal were last relaxed with four k-points in place of one, which by itself changed their energies by up to 0.27 eV, except that a state with a trapped or a widely spread carrier kept one, and takes that change from a state without it. HSE06 wasn't run in that cell, and its energies at those charges are given the same changes. Any other charge takes the change of the nearest one that was repeated.", "As the Fermi level rises through the gap, the defect's charge goes from +3 to +1, then 0, then −1. (+3/+1) lies 0.06 eV above the valence-band top and 0.80 eV below the conduction-band bottom. It takes more than one electron at once (negative U), and there the charge +2 lies 0.19 eV higher. (+1/0) lies 0.07 eV above the valence-band top and 0.80 eV below the conduction-band bottom. (0/−1) lies 0.75 eV above the valence-band top and 0.11 eV below the conduction-band bottom.", "Counting from the valence-band top, the study from r²SCAN+rVV10's energies, in HSE06's gap of 0.84 eV on r²SCAN's structure, has (0/−1) at 0.67 eV.", "At a charge of −1, it has 3 Te at 2.18 Å, where Bi had 6 Te at 3.05 to 3.25 Å (of which 3 Te are now 3.83 to 3.87 Å away), and lies 0.8 Å off the site. At a charge of 0, with one unpaired electron and 44% of the atoms' spin on one C, it has 3 Te at 2.11 Å, where Bi had 6 Te at 3.05 to 3.25 Å (of which 3 Te are now 4.18 to 4.21 Å away), and lies 1.3 Å off the site. At a charge of +1, it has 3 Te at 2.06 to 2.09 Å, where Bi had 6 Te at 3.05 to 3.25 Å (of which 3 Te are now 4.17 to 4.32 Å away), and lies 1.4 Å off the site, and one Te atom has moved 0.7 Å towards the defect's site. At a charge of +3, it has 3 Te at 2.07 Å, where Bi had 6 Te at 3.05 to 3.25 Å (of which 3 Te are now 4.26 to 4.54 Å away), and lies 1.4 Å off the site, and 2 Te atoms have moved 0.6 to 0.8 Å off their sites, and two Te have formed a bond of 2.73 Å.", "The defect's own relaxation in HSE06 gained 0.05 eV at +3, 0.03 eV at +2, 0.03 eV at +1, 0.02 eV at 0 and 0.02 eV at −1.", "That near the valence-band top, and at so high a charge, (+3/+1) may not lie in the gap at all, given the error of the correction for the cell's size.", "The level (0/−1) lies so near the conduction-band bottom that the charge −1 may not be stable.", "This C has no valence electron left to give once the defect's charge is +1, so at +3 the further holes are on the host's atoms."], "on DD-RSH-CAM": ["Our DFT code then relaxed the perfect cell and five of the defect's structures in DD-RSH-CAM, on the same lattice but without dispersion forces. The perfect cell's atoms hardly moved. The valence-band top and the gap of 0.70 eV are DD-RSH-CAM's by our DFT code for the crystal's own cell, whose atoms were relaxed likewise, but on a k-mesh and with its symmetry kept. That hardly changed the gap. DD-RSH-CAM's share of exact exchange falls from 100% at short range to 4% at long range, which is the inverse of the crystal's electronic permittivity, and is half way between at 0.4 Å.", "At each structure's end our DFT code searched for a lower electronic state, with the net spin free. The atoms were held in that search, so it can miss a state that is lower only once they have moved. For the states that count it found none more than 0.03 eV lower.", "With r²SCAN+rVV10, VASP also relaxed the states that are stable or nearly so in a larger supercell, of 95 atoms whose images lie 15.2 Å apart, and corrected them likewise. That changed their energies by +0.20 eV at +3, −0.03 eV at +2, −0.20 eV at +1, −0.23 eV at 0 and −0.17 eV at −1. In that cell they and the perfect crystal were last relaxed with four k-points in place of one, which by itself changed their energies by up to 0.27 eV, except that a state with a trapped or a widely spread carrier kept one, and takes that change from a state without it. DD-RSH-CAM wasn't run in that cell, and its energies at those charges are given the same changes. Any other charge takes the change of the nearest one that was repeated.", "As the Fermi level rises through the gap, the defect's charge goes from 0 to −1. (0/−1) lies 0.55 eV above the valence-band top and 0.15 eV below the conduction-band bottom. No positive state was found to be stable in the gap (though the crossing (+1/0) lies only 0.11 eV inside the valence band).", "Counting from the valence-band top, the study from r²SCAN+rVV10's energies, in HSE06's gap of 0.8 eV, has (0/−1) at 0.67 eV. That puts (0/−1) 0.18 eV below HSE06's conduction-band bottom.", "At a charge of −1, it has 3 Te at 2.19 Å, where Bi had 6 Te at 3.06 to 3.26 Å (of which 3 Te are now 3.82 to 3.86 Å away), and lies 0.8 Å off the site. At a charge of 0, with one unpaired electron and 44% of the atoms' spin on one C, it has 3 Te at 2.12 Å, where Bi had 6 Te at 3.06 to 3.26 Å (of which 3 Te are now 4.18 to 4.21 Å away), and lies 1.3 Å off the site.", "At a charge of +1 it can rearrange, but the best such structure that was found misses being stable by 0.11 eV where it comes nearest: it has 3 Te at 2.07 to 2.10 Å, where Bi had 6 Te at 3.06 to 3.26 Å (of which 3 Te are now 4.16 to 4.32 Å away), and lies 1.4 Å off the site, and one Te atom has moved 0.7 Å towards the defect's site.", "The defect's own relaxation in DD-RSH-CAM gained 0.02 eV at +3, 0.02 eV at +2, 0.02 eV at +1, 0.01 eV at 0 and 0.01 eV at −1."]}, "run_times": ["HSE06 single point, with a search for lower states, in our DFT code (50 atoms): 686 s on 8 vCPUs (Intel Xeon).", "HSE06 relaxation, with a search for lower states, in our DFT code, 6 runs (50 atoms): 821 to 2,130 s each on 8 vCPUs (Intel Xeon).", "HSE06 band edges of the host in our DFT code (5 atoms): 69 s on 16 vCPUs (Intel Xeon).", "HSE06 relaxation of the host's own cell in our DFT code (5 atoms): 56 s on 8 vCPUs (Intel Xeon).", "HSE06 band edges of the host in our DFT code (5 atoms): 27 s on 8 vCPUs (Intel Xeon).", "DD-RSH-CAM single point, with a search for lower states, in our DFT code (50 atoms): 748 s on 8 vCPUs (Intel Xeon).", "DD-RSH-CAM relaxation, with a search for lower states, in our DFT code, 6 runs (50 atoms): 391 to 2,359 s each on 8 vCPUs (AMD EPYC, Intel Xeon).", "DD-RSH-CAM band edges of the host in our DFT code (5 atoms): 81 s on 16 vCPUs (Intel Xeon).", "DD-RSH-CAM relaxation of the host's own cell in our DFT code (5 atoms): 15 s on 8 vCPUs (AMD EPYC).", "HSE06 single point of a reference in our DFT code, 2 runs (2 to 4 atoms): 16 to 22 s each on 8 vCPUs (AMD EPYC).", "r²SCAN+rVV10 single point, with a search for lower states, in our DFT code, 3 runs (50 atoms): 141 to 254 s each on 8 vCPUs (Intel Xeon).", "r²SCAN+rVV10 single point of a reference in our DFT code, 2 runs (2 to 4 atoms): 4 s each on 8 vCPUs (AMD EPYC).", "G₀W₀ of the host in our DFT code (5 atoms): 56 s on 16 vCPUs (Intel Xeon).", "G₀W₀ of a doped supercell in our DFT code (50 atoms): 147 s on 16 vCPUs (Intel Xeon)."]}